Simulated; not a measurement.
{"formula": "Mg5CdO6", "space_group": "C2/m", "property": "point defect", "of": {"defect": "interstitial O"}, "method": {"name": "HSE06 supercell at one k-point, with the atoms held where r²SCAN left them after a search in PBEsol, and corrected for its size", "program": "VASP 6.6.1, with our DFT code for the band gap and the permittivities, and pydefect 0.10.1 for the correction"}, "notes": ["Charges from +2 to −2 were calculated, in a supercell of 96 atoms whose images lie 10.6 Å apart. There, at one mean-value k-point, away from Γ, VASP relaxed 16 defect structures with PBEsol, and then, with r²SCAN, the best at each charge that the defect held. A relaxation stops, often at its first step in the second functional, once it is predicted to gain under 4 meV more in the first or 8 meV in the second, and that gain is counted. One that runs out of steps may have up to 50 meV left. The size correction (after Kumagai and Oba) uses a static permittivity of 12.3 to 13.0 by axis.", "Each charge's spin was chosen at a k-point that splits degenerate levels, and in PBEsol unless another came close there, so a higher one may be the true one. Only its likeliest places were calculated, so a lower one may have been missed. Only the nearest neighbours are listed, so longer bonds may be left out.", "The remaining notes are on the crystal's structure and ground state.", "The gap in r²SCAN is typically 20 to 30% too narrow, by our tests."], "caution": "Some of these results are doubtful; see the notes after them.", "structure": {"cell": {"a": 5.284, "b": 9.145, "c": 5.275, "beta": 109.63}, "sites": [["Mg", "2a", 0, 0, 0], ["Mg", "4g", 0, 0.3331, 0], ["Mg", "4h", 0, 0.1675, 0.5], ["Cd", "2d", 0, 0.5, 0.5], ["O", "4i", 0.2371, 0, 0.7657], ["O", "8j", 0.2373, 0.1761, 0.2434]], "relaxed_in": "r²SCAN", "starting_structure": "a calculated one from the Alexandria database"}, "values": {"host_band_gap_eV": 4.55, "stable_charges": [0, -1, -2], "transition_levels": [{"charges": "0/-1", "above_valence_band_eV": 3.53, "below_conduction_band_eV": 1.02}, {"charges": "-1/-2", "above_valence_band_eV": 3.7, "below_conduction_band_eV": 0.85}]}, "ground_state": {"method": "r²SCAN", "program": "our DFT code", "energy_above_hull_meV_per_atom": 55, "magnetic_order": "none"}, "notes_on_the_results": {"notes": ["VASP then ran HSE06 on four of the defect's structures and on the perfect cell, with the atoms held. Those are the states that were stable in r²SCAN or might become so, and the hybrid hasn't tested any other charge. The valence-band top is the perfect cell's highest level, moved by r²SCAN's step from its k-point to the true top, and the gap of 4.6 eV is HSE06's by our DFT code.", "As the Fermi level rises through the gap, the defect's charge goes from 0 to −1, then −2. (0/−1) lies 3.53 eV above the valence-band top and 1.02 eV below the conduction-band bottom. (−1/−2) lies 3.70 eV above the valence-band top and 0.85 eV below the conduction-band bottom. No positive state was found to be stable in the gap (though the crossing (+1/0) lies only 0.17 eV inside the valence band).", "Counting from the valence-band top, the study from r²SCAN's energies, in the same gap, has (+1/0) at 0.38 eV; (0/−1) at 3.37 eV; (−1/−2) at 3.83 eV. Not all of that study's levels are settled.", "At a charge of −2, it has 3 Mg at 1.83 to 1.98 Å and 1 Cd at 2.25 Å, and one O atom has moved 1.0 Å away from it. At a charge of −1, with one unpaired electron and 87% of the atoms' spin on two O, it has 3 Mg at 1.86 to 2.08 Å and 1 O at 1.97 Å, and one O atom has moved 1.0 Å away from it. At a charge of 0, it has 1 O at 1.47 Å, and one O atom has moved 0.7 Å away from it.", "At a charge of +1, HSE06 leaves a force of 2.2 eV/Å, net of any in the perfect cell, on an atom of a localised state that misses being stable by 0.17 eV, so that state might gain up to some tenths of an eV by relaxing.", "The charge −1 is stable by only 0.09 eV, which is within this method's error, so it may not be stable at all. HSE06 often makes so wide a gap too narrow, by a few tenths of an eV or, in the widest, by over 2 eV, so levels may lie further from one edge or both than is given, and one just inside the true gap may be missed."], "on_the_method": {"known_error": "This sort of defect wasn't checked systematically, but donors' levels deeper than 0.1 eV were 0.3 eV from measured ones on average, and anion vacancies' 0.5 eV."}}, "run_times": {"this_property": ["Our DFT code, r²SCAN single point (12 atoms, 100 k-points): 6 s on 4 vCPUs (AMD EPYC).", "Our DFT code, HSE06 single point with band energies (12 atoms, 36 k-points, bands at 1 k-point): 17 s on 16 vCPUs (AMD EPYC).", "Our DFT code, r²SCAN single point with band energies (12 atoms, 180 k-points, bands at 4 k-points): 9 s on 4 vCPUs (AMD EPYC).", "Our DFT code, r²SCAN DFPT Γ-point phonons, permittivity and Born charges with their ground state (12 atoms, 100 k-points, further k-points of its own for the field's response): 24 s on 16 vCPUs (AMD EPYC).", "pydefect, finite-size charge corrections, 18 runs: 2 to 3 s each on 4 vCPUs, summing to 49 s.", "Its runs, timed or not, include those on the perfect crystal, and the semilocal search for the defect's structures."]}}